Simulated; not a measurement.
{"formula": "Ba2Ni2Ge2N", "space_group": "C2/m", "property": "Bader charges", "method": {"name": "r²SCAN, with Bader's analysis of the density", "program": "our DFT code", "known_error": "In our tests on over 100 crystals, our DFT code's and VASP's mean charges of an element differed by 0.01 e in the median, and by about 0.3 e at most, in perchlorates, where our DFT code's match a calculation with all the electrons."}, "notes": ["A Bader charge is not an oxidation state: in a salt it's usually smaller, and in an alloy it also counts how the atoms share the space.", "Our own script averages the atoms' charges, and gives any maximum of the density on a bond between two like atoms of a non-metal or metalloid to those atoms.", "Electrons between the atoms, as in an electride, count as an atom's unless the density has a maximum there."], "structure": {"cell": {"a": 12.393, "b": 4.078, "c": 7.48, "beta": 126.9}, "sites": [["Ba", "4i", 0.4443, 0, 0.2005], ["Ni", "4i", 0.1656, 0, 0.2448], ["Ge", "4i", 0.2124, 0, 0.6044], ["N", "2a", 0, 0, 0]], "relaxed_in": "r²SCAN", "starting_structure": "a calculated one from the Alexandria database"}, "values": {"mean_charges_e": {"Ba": 1.27, "Ni": -0.14, "Ge": -0.46, "N": -1.34}, "mean_basin_volumes_Å3": {"Ba": 27.3, "Ni": 16.0, "Ge": 25.5, "N": 13.7}}, "ground_state": {"method": "r²SCAN", "program": "our DFT code", "energy_above_hull_meV_per_atom": 30, "magnetic_order": "none"}, "run_times": {"this_property": ["Our DFT code, r²SCAN single point with Bader charges (7 atoms, 576 k-points): 43 s on 4 vCPUs (AMD EPYC)."]}}